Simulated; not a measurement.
{"formula": "Dy2OS2", "space_group": "P2_1/c", "property": "point defect", "of": {"defect": "S on O's site"}, "method": {"name": "DD-RSH-CAM supercell at one k-point, with the atoms held where r²SCAN left them after a search in PBEsol, and corrected for its size", "program": "VASP 6.6.1, with our DFT code for the band gap and the permittivities, and pydefect 0.10.1 for the correction"}, "notes": ["Charges from +2 to −2 were calculated, in a supercell of 60 atoms whose images lie 9.7 Å apart. There, at one mean-value k-point, away from Γ, VASP relaxed 17 defect structures with PBEsol, and then, with r²SCAN, the best at each charge that the defect held. A relaxation stops, often at its first step in the second functional, once it is predicted to gain under 4 meV more in the first or 8 meV in the second, and that gain is counted. One that runs out of steps may have up to 50 meV left. The size correction (after Kumagai and Oba) uses a static permittivity of 15.8 to 16.8 by axis.", "An electron that might trap itself beside it wasn't sought. Only the nearest neighbours are listed, so longer bonds may be left out.", "In our tests on nine oxides of Zn, Cd or main-group metals, DD-RSH-CAM's gap was always wider than the measured one, by 0.7 eV on average. So this gap may be too wide, and levels may lie nearer one edge or both than is given.", "The remaining notes are on the crystal's structure and ground state.", "Dy is calculated as trivalent, with its 4f electrons held in the core, so their moment and levels are left out. Its PAW file is pslibrary's, regenerated with an added f projector that was set by agreement with VASP.", "The gap in r²SCAN is usually too narrow, but the 4f levels that are left out, above all Pr's and Tb's, can really lie inside a wide gap, and make the real one narrower still."], "structure": {"cell": {"a": 8.256, "b": 6.879, "c": 6.849, "beta": 99.44}, "sites": [["Dy", "4e", 0.0763, 0.1434, 0.3218], ["Dy", "4e", 0.3613, 0.5539, 0.2497], ["O", "4e", 0.1166, 0.0871, 0.6498], ["S", "4e", 0.1801, 0.6344, 0.5754], ["S", "4e", 0.4236, 0.2229, 0.4697]], "relaxed_in": "r²SCAN", "starting_structure": "a measured one from the Crystallography Open Database"}, "values": {"host_band_gap_eV": 3.96, "stable_charges": [2, 0], "transition_levels": [{"charges": "+2/0", "above_valence_band_eV": 0.95, "below_conduction_band_eV": 3.01}]}, "ground_state": {"method": "r²SCAN", "program": "our DFT code", "energy_above_hull_meV_per_atom": 9, "magnetic_order_without_4f_moments": "none"}, "notes_on_the_results": {"notes": ["VASP then ran DD-RSH-CAM on four of the defect's structures and on the perfect cell, with the atoms held. Those are the states that were stable in r²SCAN or might become so, and the hybrid hasn't tested any other charge. The valence-band top is the perfect cell's highest level, moved by r²SCAN's step from its k-point to the true top, and the gap of 4.0 eV is DD-RSH-CAM's by our DFT code. The 4f electrons of Dy are held in the core, so any band edge, level or trapping that they would bring is left out. DD-RSH-CAM's share of exact exchange falls from 100% at short range to 17% at long range, which is the inverse of the crystal's electronic permittivity, and is half way between at 0.4 Å.", "As the Fermi level rises through the gap, the defect's charge goes from +2 to 0. (+2/0) lies 0.95 eV above the valence-band top and 3.01 eV below the conduction-band bottom. It takes more than one electron at once (negative U), and there the charge +1 lies 0.35 eV higher. No negative state was found to be stable in the gap.", "Counting from the valence-band top, the study from r²SCAN's energies, in HSE06's gap of 3.5 eV, has (+2/0) at 0.66 eV. That puts (+2/0) 2.89 eV below HSE06's conduction-band bottom.", "At a charge of 0, it has 4 Dy at 2.51 to 2.57 Å and 1 O at 3.02 Å, where O had 4 Dy at 2.24 to 2.28 Å and 1 O at 2.84 Å. At a charge of +2, it has 1 S at 2.08 Å, where O had 4 Dy at 2.24 to 2.28 Å (of which 4 Dy are now 2.57 to 3.56 Å away), and lies 1.2 Å off the site, and one Dy atom has moved 0.7 Å away from the defect's site."], "on_the_method": {"known_error": "This sort of defect wasn't checked systematically, but donors' levels deeper than 0.1 eV were 0.4 eV from measured ones on average, and anion vacancies' 0.2 eV."}}, "run_times": {"this_property": ["Our DFT code, r²SCAN DFPT permittivity and Born charges with their ground state (20 atoms, 30 k-points, 288-point k-mesh for the field's response in a reduced basis): 7.2 min on 16 vCPUs (AMD EPYC).", "Our DFT code, RPA@r²SCAN dielectric matrix at one q-point with its ground state (20 atoms, 2 k-points, 1,601 empty bands, 150 eV screening cutoff): 56 s on 16 vCPUs (AMD EPYC).", "Our DFT code, DD-RSH-CAM single point (20 atoms, 30 k-points): 2.6 min on 16 vCPUs (AMD EPYC).", "Our DFT code, DD-RSH-CAM's screened stand-in single point with band energies (20 atoms, 30 k-points, bands at 1 k-point): 3.1 min on 16 vCPUs (AMD EPYC).", "Our DFT code, r²SCAN single point (20 atoms, 30 k-points): 12 s on 4 vCPUs (AMD EPYC).", "Our DFT code, HSE06 single point with band energies (20 atoms, 30 k-points, bands at 1 k-point): 2.5 min on 16 vCPUs (AMD EPYC).", "Our DFT code, r²SCAN single point with band energies (20 atoms, 54 k-points, bands at 4 k-points): 19 s on 4 vCPUs (AMD EPYC).", "Our DFT code, r²SCAN DFPT Γ-point phonons, permittivity and Born charges with their ground state (20 atoms, 30 k-points, 288-point k-mesh for the field's response in a reduced basis): 11 min on 16 vCPUs (AMD EPYC).", "pydefect, finite-size charge corrections, 24 runs: 2 to 7 s each on 4 vCPUs, summing to 70 s.", "Its runs, timed or not, include those on the perfect crystal, and the semilocal search for the defect's structures."]}}